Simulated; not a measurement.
{"formula": "ScMg2In5", "space_group": "I4/mmm", "property": "plasma frequency and Fermi velocity", "method": {"name": "r²SCAN", "program": "The DFT code and BoltzTraP2 26.3.1", "known_error": "In our tests on 28 metals, its plasma frequencies missed the measured ones by 13% in the median and were mostly too high, most of all in the magnets Fe and FeSn, at 1.7 and 2.6 times the measured."}, "notes": ["BoltzTraP2 interpolated the bands from 665 irreducible k-points. The sums over the Fermi surface are at 300 K, without spin–orbit coupling. The plasma frequency is Drude's, unscreened. All electrons are taken to have one mean free path λ, which isn't calculated. Correlations that make electrons heavier are left out."], "structure": {"cell": {"a": 7.64, "c": 6.384}, "sites": [["Sc", "2a", 0, 0, 0], ["Mg", "4c", 0, 0.5, 0], ["In", "2b", 0, 0, 0.5], ["In", "8f", 0.25, 0.25, 0.25]], "relaxed_in": "r²SCAN", "starting_structure": "a calculated one from the Alexandria database"}, "values": {"plasma_frequency_eV": 6.56, "rms_fermi_velocity_1e5_m_per_s": 9.4, "resistivity_times_mean_free_path_1e-16_ohm_m2": 11.4, "lowest_plasma_frequency_eV": 6.32, "highest_plasma_frequency_eV": 6.68, "resistivity_times_mean_free_path_along_best_axis_1e-16_ohm_m2": 11.0, "resistivity_times_mean_free_path_along_worst_axis_1e-16_ohm_m2": 12.2}, "ground_state": {"method": "r²SCAN", "program": "dft", "energy_above_hull_meV_per_atom": 68, "magnetic_order": "none"}, "notes_on_the_results": {"notes": ["The plasma frequency is 6.68 eV in the ab plane and 6.32 along c, with a root mean square of 6.56. On their own k-mesh, these sums have 0.43 states per eV and atom at the Fermi level.", "The resistivity times λ is 11.0 × 10⁻¹⁶ Ω m² in the ab plane and 12.2 along c, with a harmonic mean of 11.4."]}, "run_times": {"this_property": ["r²SCAN single point with band energies, 2 runs (8 atoms, 256 k-points): 13 s (bands at 46 k-points) and 15 s (bands at 106 k-points) on 4 vCPUs (AMD EPYC).", "r²SCAN single point with band energies, 5 runs (8 atoms, 256 k-points): from 11 s (bands at 261 k-points) to 17 s (bands at 665 k-points) on 16 vCPUs (AMD EPYC), summing to 72 s.", "BoltzTraP2, band interpolation and Boltzmann transport, 4 runs (8 atoms, 5 bands): from 14 s (261 irreducible k-points) to 23 s (665 irreducible k-points) on 4 vCPUs (AMD EPYC), summing to 69 s.", "Together these used 26 vCPU-minutes."]}}